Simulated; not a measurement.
{"formula": "PdHfSe2", "space_group": "P2_1/c", "property": "spin–orbit splittings at the band edges", "method": {"name": "r²SCAN with spin–orbit coupling", "program": "dft", "known_error": "In our tests on 11 semiconductors with no atom heavier than tellurium, r²SCAN's split-off energies were typically 5% under the measured ones (in Carrier and Wei, arXiv:cond-mat/0403409), while its gaps are usually too narrow, and its spin splittings have had only one test against measurement (Sakano et al., arXiv:1205.3005)."}, "notes": ["The bands, and so the gap, were made self-consistent with spin–orbit coupling, with no atom moved.", "The crystal has an inversion, which with time reversal keeps every level twofold, so no band's spins are split."], "caution": "The crystal's structure or ground state is in some doubt; see the notes after the results.", "values": {"r²SCAN_gap_without_the_coupling_eV": 0.52, "r²SCAN_gap_with_the_coupling_eV": 0.5, "valence_top_at": "Γ", "conduction_bottom_at": "Γ", "valence_spin_splitting_meV": 0, "valence_spin_splitting_coefficient_α_eV_Å": 0, "conduction_spin_splitting_meV": 0, "conduction_spin_splitting_coefficient_α_eV_Å": 0}, "structure": {"cell": {"a": 7.533, "b": 6.714, "c": 8.279, "beta": 117.64}, "sites": [["Pd", "4e", 0.1126, 0.1634, 0.0598], ["Hf", "4e", 0.0476, 0.5495, 0.8156], ["Se", "4e", 0.2236, 0.7048, 0.1688], ["Se", "4e", 0.318, 0.2324, 0.3955]], "relaxed_in": "r²SCAN+rVV10", "starting_structure": "a guess, made by putting other elements into a known structure and scaling its cell"}, "ground_state": {"method": "r²SCAN+rVV10", "program": "dft", "energy_above_hull_meV_per_atom": 170, "magnetic_order": "none"}, "notes_on_the_results": {"notes": ["Without the coupling, neither edge is a threefold level that lies clear of the other bands, so no split-off energy is given.", "The remaining notes are on the crystal's structure and ground state.", "At its size, the gap in r²SCAN+rVV10 is typically 20 to 40% too narrow, by our tests, and can be under half the real one."]}, "run_times": {"this_property": ["r²SCAN single point (16 atoms, 30 k-points): 19 s on 4 vCPUs (AMD EPYC).", "r²SCAN single point (16 atoms, 120 k-points): 15 s on 16 vCPUs (AMD EPYC).", "r²SCAN single point with band energies (16 atoms, 64 k-points, bands at 120 k-points): 24 s on 16 vCPUs (AMD EPYC).", "r²SCAN single point with band energies (16 atoms, 64 k-points, bands at 5 k-points): 21 s on 4 vCPUs (AMD EPYC).", "r²SCAN+SOC single point with band energies (16 atoms, 40 k-points, with a search for the band edges over many further k-points): 34 s on 16 vCPUs (AMD EPYC).", "Together these used 22 vCPU-minutes."]}}